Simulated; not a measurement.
{"fragment": "Co(iPr-amd)", "formula": "CoC8H17N2", "abbreviations": {"iPr-amd": "N,N'-diisopropylacetamidinate, C8H17N2"}, "face": "CoSi₂(110)", "about": "Part of a network of reactions for the thermal atomic layer deposition of CoSi2 on itself. The slab was cut from the crystal at rev-vdW-DF2's lattice (a = 5.349 Å), and is 7.6 Å thick, with its lowest 60% of atoms held and Co and Si outermost. In rev-vdW-DF2 its surface energy is 16% above that of the lowest face that was tried, (111), at chemical potentials midway between those of the film's equilibria with its two neighbouring solids. In rev-vdW-DF2's tests of this slab with Cl, CO and an adatom, a finer k-mesh than the energies' moved an energy of adsorption by up to 0.03 eV (1.8%), a wider cell (where the site was the same) by 0.02 eV (1.3%), and more held layers by 0.03 eV (1.8%), where the percentages are of those energies' mean size.", "method": "Plane-wave PAW DFT. rev-vdW-DF2 made the structures and vibrations, from starts that learned potentials proposed, and r²SCAN+rVV10, optB88-vdW and RPBE are single points on those structures. optB88-vdW is close kin to rev-vdW-DF2, so their agreement shows little, and RPBE has no dispersion, so it binds large fragments too weakly. A star marks what is adsorbed. Each fragment is alone in its cell on a clean face, where a film that grows is crowded and rough. Energies are electronic, with no zero-point energy unless they say so. The slab is Co40Si80, with its lowest 72 atoms held, in a cell of 1.62 nm² by 25 Å, with a dipole correction. Its k-mesh is 2×2 shifted for structures and 2×2 shifted for energies, which are extrapolated from a Gaussian smearing of 0.2 eV. Each energy had a search for lower electronic states. rev-vdW-DF2's also tested for a magnet, and the other methods have spin only where it found one. Free molecules and solids were relaxed in rev-vdW-DF2 too, in cells and meshes of their own, and each method has one cutoff for them and the slab. Atoms count as bonded within 1.22 times the sum of their covalent radii plus 0.1 Å, and hollows of different stacking aren't told apart. Wavenumbers are with the slab held still, so by the reduced mass the stretch of a bond to one of its atoms is too low, by up to about half where that atom is much the lighter.", "search": "The learned potential PET-MAD relaxed 112 starts, which were made by docking it at random sites. It then tried 96 changes to the lowest. Another learned potential relaxed 144 more starts. DFT relaxed 4 of the proposed structures.", "known_errors": ["Against 9 binding energies of H, O and small molecules on Ru, Rh and Ir, derived from measurements, the mean absolute error was 0.33 eV (29% of the mean size) in rev-vdW-DF2, 0.49 (43%) in r²SCAN+rVV10, 0.33 (29%) in optB88-vdW and 0.29 (25%) in RPBE. In rev-vdW-DF2, all of them were too strong. RPBE's error is mostly that of NH₃ and two alkanes, which it binds too weakly or not at all. In rev-vdW-DF2, 7 differences between them of over 0.2 eV (0.61 on average) were 25% off, and 100% had the right sign. So rev-vdW-DF2 missed our pass mark (0.2 eV and 25%, with differences under 50% off and 85% right in sign). Trends between faces are barely tested. No measured case had a halogen, a precursor or a large ligand, or was on Mo or a compound.", "In all 26 whole reactions that were checked against tabulated enthalpies (of metal halides, carbonyls and RuO₄), all four methods put the way from the gaseous precursor to the film too far uphill, by a mean 1.6 to 1.9 eV a molecule (47% to 57% of the mean size). Their spread doesn't show this error, and how it's shared among the steps is unknown.", "A random 75 early fragments were searched again, about three times as hard and from another seed. In rev-vdW-DF2 that found a state over 0.1 eV lower (3% of a mean formation energy) in 6 of them, by at most 0.8 eV. The larger ones among them had had about 50 to 65 starts on PET-MAD, where later ones have 112."], "first_starts_that_became_something_else_on_PET-MAD": {"Co* + iPr-amd*": 2, "CoH(CH3CH(CH3)NC(CH3)NC(CH3)CH3)*": 1}, "formation_energy_eV": {"reaction": "Co(solid) + 8 CH4(g) + 2 NH3(g) → Co(iPr-amd)* + 10.5 H2(g)", "rev-vdW-DF2": 4.28, "r²SCAN+rVV10": 5.11, "optB88-vdW": 4.21, "RPBE": 7.59, "range": "3.38 eV, 64% of their mean size (0.90 eV without RPBE)", "signs": "agree"}, "in_rev-vdW-DF2": {"bonded": "Co to 4 Co and 6 Si; N to 1 Si", "bonds_to_the_slab_Å": {"Co1–Si(s)": [2.38, 2.39, 2.42, 2.47, 2.48, 2.5], "Co1–Co(s)": [2.67, 2.67, 2.69, 2.71], "N18–Si(s)": [1.84]}, "own_bonds_Å": {"C2–C6": 1.51, "Co1–N7": 1.99, "C6–N7": 1.32, "N7–C8": 1.49, "C8–C10": 1.53, "C8–C14": 1.53, "C6–N18": 1.36, "N18–C19": 1.49, "C19–C21": 1.53, "C19–C25": 1.53}, "bader_charge_e": -0.6, "bader_charges_e": {"Co1": 0.04, "C2": 0.02, "C6": 1.01, "N7": -1.09, "C8": 0.32, "C10": 0.02, "C14": 0.02, "N18": -1.39, "C19": 0.33, "C21": 0.02, "C25": 0.02}, "work_function_eV": {"clean": 5.1, "with_it": 4.07}, "d_band_centre_of_the_bonded_atoms_when_clean_eV": -1.31, "largest_move_of_a_slab_atom_Å": 0.32, "poses_and_their_eV_above_it_on_the_structures_mesh": [["Co to 4 Co and 6 Si; N to 1 Si", 0.0], ["Co to 4 Co and 6 Si; N to 1 Si", 0.08], ["Co to 4 Co and 6 Si; N to 1 Co", 0.37]], "structure_Å": "Co1 0.00 0.00 0.13; C2 0.26 1.25 4.27; H3 -0.73 1.49 4.68; H4 0.59 0.30 4.70; H5 0.96 2.03 4.60; C6 0.20 1.20 2.77; N7 -0.02 0.07 2.11; C8 -0.28 -1.21 2.84; H9 -0.61 -1.89 2.04; C10 0.99 -1.86 3.40; H11 1.78 -1.87 2.63; H12 1.40 -1.35 4.28; H13 0.78 -2.90 3.67; C14 -1.47 -1.19 3.80; H15 -2.30 -0.61 3.37; H16 -1.82 -2.22 3.94; H17 -1.24 -0.79 4.80; N18 0.35 2.36 2.07; C19 0.54 3.69 2.70; H20 0.48 4.38 1.81; C21 1.94 3.94 3.25; H22 2.70 3.54 2.57; H23 2.10 5.03 3.34; H24 2.11 3.50 4.25; C25 -0.60 4.15 3.61; H26 -0.55 5.25 3.70; H27 -1.57 3.89 3.18; H28 -0.53 3.74 4.63; Co(s) 1.09 1.56 -1.77; Co(s) -1.01 -1.47 -1.86; Si(s) 1.19 -0.76 -1.93; Si(s) -1.10 0.84 -1.94; Co(s) 2.24 -1.52 -0.04; Co(s) -2.17 1.55 -0.06; Si(s) -0.02 2.39 0.27; Si(s) -2.26 -0.73 -0.06; Si(s) 2.34 0.76 -0.04; Si(s) 0.14 -2.41 -0.11"}, "run_times": ["a search for a fragment's poses with the learned potential PET-MAD (148 atoms): 1,819 s on 16 vCPUs (AMD EPYC).", "relaxations with a learned potential, and not DFT (148 atoms): 17 s on one shared H100.", "rev-vdW-DF2 relaxation of a slab, 5 runs (120 to 148 atoms): 55 to 491 s each on 16 vCPUs (AMD EPYC, Intel Xeon).", "rev-vdW-DF2 single point on a slab, with a search for lower electronic states, 3 runs (120 to 148 atoms): 35 to 497 s each on 16 vCPUs (AMD EPYC).", "r²SCAN+rVV10 single point on a slab, with a search for lower electronic states, 2 runs (120 to 148 atoms): 260 to 339 s each on 16 vCPUs (Intel Xeon).", "optB88-vdW single point on a slab, with a search for lower electronic states, 2 runs (120 to 148 atoms): 44 to 80 s each on 16 vCPUs (AMD EPYC, Intel Xeon).", "RPBE single point on a slab, with a search for lower electronic states, 2 runs (120 to 148 atoms): 75 to 92 s each on 16 vCPUs (Intel Xeon).", "rev-vdW-DF2 force constants of an adsorbate by finite differences in the DFT code, 5 runs (148 atoms): 924 to 3,020 s each on 16 vCPUs (AMD EPYC, Intel Xeon)."]}